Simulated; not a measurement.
{"formula": "Ir", "space_group": "Fm-3m", "property": "the elastic constants, and the bulk, shear and Young's moduli", "method": {"name": "small strains, starting from the crystal as relaxed in rev-vdW-DF2", "program": "VASP 6.6.1", "run_in": "rev-vdW-DF2", "as_run": ["VASP strained the relaxed crystal, in rev-vdW-DF2."], "in_general": "The cell is strained slightly along each independent direction, its atoms are relaxed, and the elastic constants are read from the stresses, in the ground state's own method and magnetic order. The moduli are Hill's means for a dense polycrystal at 0 K. They say how a perfect crystal gives at first, and nothing of when it yields or breaks. Our DFT code, VASP or ABINIT gives the forces and stresses, and our own scripts fit the constants to them. Outside our DFT code they also relax the atoms, and they correct VASP's stress for its cutoff."}, "notes": ["VASP strained the relaxed crystal, in rev-vdW-DF2."], "structure": {"cell": {"a": 3.855}, "sites": [["Ir", "4a", 0, 0, 0]], "relaxed_in": "rev-vdW-DF2", "starting_structure": "a measured one from the Crystallography Open Database"}, "values": {"bulk_modulus_in_GPa": 364, "shear_modulus_in_GPa": 228, "Young's_modulus_in_GPa": 565}, "notes_on_the_results": {"notes": ["Elastic constants in GPa (atoms relaxed under strains of about 2%): C₁₁ = 606, C₁₂ = 244, C₄₄ = 265.", "A polycrystal, by Hill's mean: bulk modulus 364 GPa, shear modulus 228 GPa, Young's modulus 565 GPa, Poisson's ratio 0.24."]}, "run_times": {"this_calculation": ["The learned potential PET-OMat, finite-difference Hessian to precondition DFT's relaxation, 2 runs (1 atom): 1 s each on 4 vCPUs (AMD EPYC).", "VASP, rev-vdW-DF2 relaxation in a fixed cell for the elastic constants, 2 runs (1 atom, 30×30×30 k-mesh, 1 step): 94 s to 1.7 min each on 16 vCPUs (AMD EPYC).", "Together these used 53 vCPU-minutes."]}}